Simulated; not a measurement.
{"formula": "Zr4Ta3", "space_group": "P6/mmm", "property": "electric field gradients and quadrupole couplings", "method": {"name": "r²SCAN", "program": "dft", "known_error": "In our tests on 74 crystals, 83 quadrupole couplings of various elements lay typically 10% from the measured ones, and within 25% four times in five, though small ones can be far off."}, "notes": ["The gradients are for atoms at rest. Vzz is the tensor's principal value of largest size. A coupling is the size of eQVzz/h, for the isotope's tabulated quadrupole moment Q (Stone, IAEA, INDC(NDS)-0833, 2021). A site's number counts its element's sites in the structure's order.", "Spin–orbit coupling is left out, which can move the gradients at and beside Ta. In our tests it moved some heavy elements' by next to nothing, and Bi's in Bi₂Se₃ by over half."], "caution": "Some of these results are doubtful; see the notes after them.", "values": {"sites": {"Zr1": {"Vzz_1e21_V_per_m2": -11.3, "asymmetry": 0.0, "isotope": "91Zr", "quadrupole_coupling_size_MHz": 48.0, "highest_NQR_line_MHz": 14.4}, "Zr2": {"Vzz_1e21_V_per_m2": 17.5, "asymmetry": 0.0, "isotope": "91Zr", "quadrupole_coupling_size_MHz": 74.5, "highest_NQR_line_MHz": 22.4}, "Ta": {"Vzz_1e21_V_per_m2": -16.4, "asymmetry": 0.45, "Vzz_axis": "along c", "isotope": "181Ta", "quadrupole_coupling_size_MHz": 1257, "highest_NQR_line_MHz": 264}}}, "structure": {"cell": {"a": 5.469, "c": 5.67}, "sites": [["Zr", "2c", "1/3", "2/3", 0], ["Zr", "2e", 0, 0, 0.234], ["Ta", "3g", 0.5, 0, 0.5]], "relaxed_in": "r²SCAN", "starting_structure": "a calculated one from the Alexandria database"}, "ground_state": {"method": "r²SCAN", "program": "dft", "energy_above_hull_meV_per_atom": 118, "magnetic_order": "none"}, "notes_on_the_results": {"notes": ["By Löwdin's projections, Ta's d orbitals hold 4.22 electrons, and dxy + dx²−y² − (dxz + dyz)/2 − dz² is +0.12, with z along the axis of Vzz. These counts move charge from anions to cations, so they compare only between sites with like neighbours, and to about 0.03 electron. A positive imbalance makes Vzz more positive, but uneven p orbitals, which aren't counted, often outweigh it.", "At Zr1 and Zr2, a coarser mesh of k-points may change the gradient by up to a quarter, or by 0.04 × 10²¹ V/m² where it is small."]}, "run_times": {"this_property": ["r²SCAN single point with electric field gradients (7 atoms, 15×15×15 k-mesh): 9 s on 16 vCPUs (Intel Xeon).", "r²SCAN single point with electric field gradients (7 atoms, 1,584 k-points): 25 s on 4 vCPUs (Intel Xeon).", "r²SCAN single point (7 atoms, 9×9×9 k-mesh): 10 s on 4 vCPUs (AMD EPYC).", "Together these used 4.7 vCPU-minutes."]}}